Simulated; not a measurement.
{"formula": "Ba2AuAl", "space_group": "R3m", "property": "orbital make-up of the electronic states", "method": {"name": "r²SCAN+rVV10, with Löwdin's projections of the states", "program": "our DFT code", "known_error": "In our tests on 61 crystals, our DFT code and VASP agreed within 0.05 eV on a centre and 1 point on a share nine times in ten, but another choice of orbitals often changes a share by 10 to 60% of itself, and typically moves a centre by 0.1 eV, or by 0.3 for an early metal's d and 0.7 for a metal's p."}, "notes": ["Our DFT code projects the states on free atoms' orbitals, made orthogonal by Löwdin's method, and our own script averages over energy, so counts and shares are approximate.", "A shell's centre is the mean energy of the middle 80% of its filled states, over all its element's atoms, and its marks are the means around their 10% and 90% points. Its count includes its share of the bonds, so a formally empty shell has one too.", "Energies are from the Fermi level, and states are counted down to −12 eV, or −17 for Ba 5p and Al 3p. A shell may have gaps between its marks, so its centre is a mean and needn't be a level. Weight in a distant band can pull a mark far out, and the centre too.", "Densities of states are of both spins, and are converged to about 5%, except beside narrow peaks and in dips. Those at the Fermi level are averaged over about 0.1 eV, so beside a steep edge they take in its tail.", "The rest of the states lies in shells that aren't named, such as most elements' outer s, or in no orbital, as between the atoms. Most metals' empty p shells aren't projected on, so their neighbours' counts and shares take in part of that weight.", "The empty d shell of Ba is projected on for the shares, and not for the counts.", "The d shell of Ba is wide enough to take in part of the neighbours' states, so its weight at the Fermi level can be too high.", "These states are calculated without spin–orbit coupling, which would split Au 5d and Ba 5p."], "caution": "The crystal's structure or ground state is in some doubt; see the notes after the results.", "values": {"filled_shells": {"Ba 5p": {"electrons_per_atom": 6.0, "centre_eV": -14.3, "lower_mark_eV": -14.5, "upper_mark_eV": -14.2}, "Au 5d": {"electrons_per_atom": 9.7, "centre_eV": -4.96, "lower_mark_eV": -5.6, "upper_mark_eV": -4.4}, "Al 3p": {"electrons_per_atom": 2.9, "centre_eV": -1.94, "lower_mark_eV": -6.8, "upper_mark_eV": -0.3}}, "states_at_the_fermi_level_per_eV_per_atom": 0.68, "mean_states_per_eV_per_atom_in_ranges_from_the_fermi_level": {"−1.5 to 0 eV": 0.66, "−0.3 to 0 eV": 0.67, "0 to 0.3 eV": 0.6, "0 to 1.5 eV": 1.12}, "shares_at_the_fermi_level_percent": {"Ba 5d": 51, "Al 3p": 26, "Au 5d": 2, "the rest": 21}, "states_at_the_fermi_level_per_eV_per_atom_of_its_element": {"Ba 5d": 0.69, "Au 5d": 0.066, "Al 3p": 0.7}}, "structure": {"cell": {"a": 4.592, "c": 26.294}, "sites": [["Ba", "3a", 0, 0, 0], ["Ba", "3a", 0, 0, 0.1687], ["Au", "3a", 0, 0, 0.4176], ["Al", "3a", 0, 0, 0.7513]], "relaxed_in": "r²SCAN+rVV10", "starting_structure": "a calculated one from the Alexandria database"}, "ground_state": {"method": "r²SCAN+rVV10", "program": "our DFT code", "energy_above_hull_meV_per_atom": 53, "magnetic_order": "ferromagnetic", "kind_of_order_is_decided_in_this_method": false}, "notes_on_the_results": {"notes": ["Within 1.5 eV of the Fermi level the density of states, per eV and atom and averaged over about 0.1 eV, is highest (1.87) at +0.75 eV. It stays above half of that from +0.38 to +1.43 eV. Within 1.5 eV of the Fermi level it is lowest (0.31) at the lower end of that range.", "The remaining notes are on the crystal's structure and ground state.", "The magnetic order is undecided, since no order with opposed spins was tried. DFT often gives a metal weak moments that the real one lacks, so this one's may not be real."]}, "run_times": {"this_property": ["Our DFT code, r²SCAN+rVV10 single point with density of states, 4 runs (4 atoms, 17×17×17 k-mesh for the density of states, spin-polarised): from 65 s (9×9×9 k-mesh) to 2.1 min (14×14×14 k-mesh) on 16 vCPUs (AMD EPYC), summing to 6.3 min.", "Of these, the runs added for the analysis of the shells (methods run: r²SCAN+rVV10) used 50 vCPU-minutes.", "Of these, the runs added for the analysis of the Fermi level (methods run: r²SCAN+rVV10) used 51 vCPU-minutes.", "A calculation may also rest on runs that weren't added for it."]}}